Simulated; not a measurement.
{"formula": "ZrNi5", "space_group": "F-43m", "property": "sound speeds, the Debye temperature, and rough estimates of the thermal conductivity", "method": {"name": "Christoffel's equation for sound, starting from the crystal as relaxed in vdW-DF-cx", "program": "VASP 6.6.1", "run_in": "vdW-DF-cx", "by_quantity": ["Debye temperature, longitudinal speed of sound, transverse speed of sound: vdW-DF-cx, from the elastic constants"], "in_general": "The elastic constants, from strained cells in the ground state's own method, give the speeds and the Debye temperature. Cahill's model gives the conductivity of a glass, and Slack's formula a rough one for the crystal, with no scattering calculated and the anharmonicity guessed from Poisson's ratio. In our test on 51 measured crystals, with r²SCAN's elastic constants, Slack's was typically off by a factor of 2.6, either way. The ground state's own program gives the stresses. Our own scripts fit the elastic constants to them, and apply the published formulas."}, "values": {"longitudinal_sound_speed_of_a_polycrystal_in_km/s": 6.15, "shear_sound_speed_of_a_polycrystal_in_km/s": 3.3, "Debye_mean_of_the_sound_speeds_in_km/s": 3.68, "highest_sound_speed_in_any_direction_in_km/s": 6.24, "lowest_sound_speed_in_any_direction_in_km/s": 3.12, "acoustic_impedance_of_a_polycrystal_in_MRayl": 54.1, "Debye_temperature_from_the_elastic_constants_in_K": 477, "least_lattice_thermal_conductivity_at_300_K_by_Cahill's_model_in_W/(m_K)": 1.14, "lattice_thermal_conductivity_at_300_K_by_Slack's_formula_in_W/(m_K)": null}, "structure": {"cell": {"a": 6.623}, "sites": [["Zr", "4a", 0, 0, 0], ["Ni", "4c", 0.25, 0.25, 0.25], ["Ni", "16e", 0.624, 0.624, 0.624]], "relaxed_in": "vdW-DF-cx", "starting_structure": "a calculated one from the Materials Project"}, "notes_on_the_results": {"notes": ["Sound, from the elastic constants by VASP's vdW-DF-cx: in a polycrystal 6.15 km/s lengthwise and 3.30 in shear, from a bulk modulus of 205 GPa, a shear modulus of 95.5 GPa and a density of 8.79 g/cm³. Its acoustic impedance is 54.1 MRayl.", "The three waves' speeds in km/s are 6.02, 3.42 and 3.42 along a. Over all directions they range from 3.12 to 6.24.", "Debye temperature: 477 K, from a mean speed of 3.68 km/s, which is over the single crystal's directions and weights the slowest waves most.", "Cahill's model gives 1.14 W/(m K) at 300 K for the conductivity that its lattice would have as a glass, which is roughly the least that it could have.", "In vdW-DF-cx it is a metal, whose electrons carry and scatter heat, so Slack's estimate is left out."]}, "run_times": {"this_calculation": ["The learned potential PET-OMat, finite-difference Hessian to precondition DFT's relaxation, 2 runs (6 atoms): 11 s each on 4 vCPUs (Intel Xeon).", "VASP, vdW-DF-cx relaxation in a fixed cell for the elastic constants, 2 runs (6 atoms, 15×15×15 k-mesh, 3 steps): 17 to 20 min each on 16 vCPUs.", "Together these used 9.8 vCPU-hours."]}}